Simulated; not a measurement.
{"formula": "Sr2NbO4", "space_group": "I4/mmm", "property": "magnetic moments under pressure", "method": {"name": "r²SCAN, from cells of slightly less and more volume with the shape and atoms relaxed, at 0 K", "program": "dft", "known_error": "In our tests of r²SCAN on three strongly magnetic metals, the net moment's fall with pressure was within 12% of the measured one in two of them, but three times too small in YFe₂, and in 29 crystals whose d ln m/d ln V was 1 or more, another meta-GGA found no magnetic order in half, and typically differed by a factor of two in the rest."}, "notes": ["The remaining notes are on the crystal's structure and ground state.", "Without a U, r²SCAN can turn an insulating oxide or halide with moments into a metal.", "r²SCAN can give a metal moments that are too large, or that the real one lacks, and can choose the wrong order."], "values": {"log_moment_slope_with_log_volume": 0.34, "hydrostatic_bulk_modulus_GPa": 140}, "structure": {"cell": {"a": 4.006, "c": 12.738}, "sites": [["Sr", "4e", 0, 0, 0.3532], ["Nb", "2a", 0, 0, 0], ["O", "4c", 0, 0.5, 0], ["O", "4e", 0, 0, 0.1635]], "relaxed_in": "r²SCAN", "starting_structure": "a calculated one from the Alexandria database"}, "ground_state": {"method": "r²SCAN", "program": "dft", "energy_above_hull_meV_per_atom": 28, "magnetic_order": "antiferromagnetic"}, "notes_on_the_results": {"notes": ["With 2% less and more volume (steps of 0.02 in ln V), and the shape and atoms relaxed, in the same magnetic order, the pressure changes by +2.94 and −2.68 GPa, which is a bulk modulus of 140 GPa. Each 1% of volume changes a by 0.33% and c by 0.34%.", "The integral of the spin density's size, which is 0.10 μB per atom, changes by −0.71% when squeezed and by +0.67% when stretched, so d ln m/d ln V is 0.34."]}, "run_times": {"this_property": ["r²SCAN relaxation in a fixed cell, 7 runs (14 atoms, 432 k-points, spin-polarised): from 13 s (1 step) to 25 s (3 steps) on 16 vCPUs (AMD EPYC), summing to 2.1 min."]}}